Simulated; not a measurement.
{"formula": "NdB6", "space_group": "Pm-3m", "property": "relaxed structure and ground state", "method": {"name": "vdW-DF-cx", "program": "VASP 6.6.1", "in_general": "The crystal is relaxed with density functional theory in VASP, a plane-wave PAW code, using vdW-DF-cx, a nonlocal van der Waals functional, with spin. DFT starts from a learned potential's guess (PET-MAD or PET-OMat) where that lies near the starting structure, and from the starting structure too where the guess goes far. A few collinear magnetic orders are tried wherever a moment survives, and the relaxation keeps the starting symmetry unless such an order lowers it. All this is at 0 K, for perfectly ordered crystals, without zero-point energy, spin–orbit coupling or a Hubbard U. VASP gives the energies, forces and stresses, and our own optimiser moves the atoms and the cell, with the stress corrected for the finite cutoff.", "caveats": ["Holding 4f in the core can leave false steps in formation energy against La and Lu, which keep it in the valence. We haven't measured them in vdW-DF-cx. A frozen 4f shell overstates the lanthanides' contraction. In our r²SCAN tests against measured cells, insulators' volumes were typically 2% too large with Pr or Nd and 1 to 2% too small with Dy to Tm, against 0.5% too large with Y, La or Lu.", "Our PAW files hold the 4f electrons of Nd in the core, as those of a trivalent ion, so its 4f moments and levels are left out unless a method treats that shell by name."]}, "notes": ["Nd is calculated as trivalent, with its 4f electrons held in the core, so their moment and levels are left out.", "Holding 4f in the core can leave false steps in formation energy against La and Lu, which keep it in the valence. We haven't measured them in vdW-DF-cx. A frozen 4f shell overstates the lanthanides' contraction. In our r²SCAN tests against measured cells, insulators' volumes were typically 2% too large with Pr or Nd and 1 to 2% too small with Dy to Tm, against 0.5% too large with Y, La or Lu."], "values": {"volume_Å3_per_atom": 10.04, "density_g_per_cm3": 4.94, "formation_energy_eV_per_atom": -0.486, "band_gap_eV": 0.0, "magnetic_order_without_4f_moments": "none"}, "structure": {"cell": {"a": 4.126}, "sites": [["Nd", "1a", 0, 0, 0], ["B", "6f", 0.199, 0.5, 0.5]], "relaxed_in": "vdW-DF-cx", "starting_structure": "a measured one from the Crystallography Open Database", "before_relaxation": {"space_group": "Pm-3m", "cell": {"a": 4.128}, "sites": [["Nd", "1a", 0, 0, 0], ["B", "6f", 0.207, 0.5, 0.5]]}}, "measured": ["Measured at an unlisted temperature: a = 4.128 Å (Blum and Bertaut, Acta Crystallographica 7, 81, 1954; COD 2311004). The relaxed volume is 0.1% smaller. In the measured cell, the relaxed fractional coordinates put every atom within 0.04 Å of its measured place."], "notes_on_the_results": {"notes": ["Relaxed NdB₆: space group Pm-3m, 7 atoms in the primitive cell, 10.04 Å³ per atom, 4.94 g/cm³", "Neighbours: Nd has 24 B at 3.03 Å. B has 5 B (1 at 1.64 and 4 at 1.76 Å) and 4 Nd at 3.03 Å.", "Formation energy: −0.486 eV per atom, from double hcp Nd (space group P6_3/mmc) and α-rhombohedral B (space group R-3m).", "Magnetism: no moments survive from a start with parallel spins. Nd's 4f moment is left out, since its 4f electrons are held in the core.", "Band gap (vdW-DF-cx): none, so it is a metal. The density of states at the Fermi level, averaged over about 0.1 eV, is 0.11 per eV per atom."]}, "run_times": {"this_calculation": ["VASP, vdW-DF-cx single point, 2 runs (7 atoms): 15 s (5×5×5 k-mesh, spin-polarised, light settings) and 21 s (686 k-points) on 16 vCPUs (AMD EPYC).", "The learned potential PET-OMat, finite-difference Hessian to precondition DFT's relaxation (7 atoms): 16 s on 4 vCPUs (AMD EPYC).", "VASP, vdW-DF-cx relaxation (7 atoms, 7×7×7 k-mesh, 3 steps): 27 s on 16 vCPUs (AMD EPYC).", "VASP, vdW-DF-cx single point with band energies (7 atoms, 686 k-points, bands at 78 k-points): 25 s on 16 vCPUs (AMD EPYC).", "Together these used 25 vCPU-minutes."]}}